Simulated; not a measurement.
{"formula": "C17H15N3S2", "space_group": "P-1", "property": "Bader charges", "method": {"name": "r²SCAN+rVV10, with Bader's analysis of the density", "program": "our DFT code", "known_error": "In our tests on over 100 crystals, our DFT code's and VASP's mean charges of an element differed by 0.01 e in the median, and by about 0.3 e at most, in perchlorates, where our DFT code's match a calculation with all the electrons."}, "notes": ["Sites are numbered by element in the order of the structure's list, and are given only where an element's atoms differ by 0.05 e or more.", "A Bader charge is not an oxidation state: in a salt it's usually smaller, and in an alloy it also counts how the atoms share the space.", "Our own script averages the atoms' charges, and gives any maximum of the density on a bond between two like atoms of a non-metal or metalloid to those atoms.", "The remaining notes are on the crystal's structure and ground state.", "In a crystal of molecules, the gap in r²SCAN+rVV10 was typically 35 to 45% narrower than by G₀W₀ in our tests."], "structure": {"cell": {"a": 5.588, "b": 11.35, "c": 12.001, "alpha": 101.1, "beta": 91.7, "gamma": 99.26}, "sites": [["C", "2i", 0.0386, 0.3601, 0.103], ["C", "2i", 0.0376, 0.7526, 0.8675], ["C", "2i", 0.0636, 0.7502, 0.4988], ["C", "2i", 0.0818, 0.1498, 0.091], ["C", "2i", 0.1209, 0.2177, 0.4417], ["C", "2i", 0.1493, 0.7147, 0.2093], ["C", "2i", 0.2093, 0.8379, 0.2063], ["C", "2i", 0.2378, 0.3749, 0.0373], ["C", "2i", 0.2785, 0.1658, 0.0245], ["C", "2i", 0.3151, 0.6551, 0.2551], ["C", "2i", 0.3182, 0.3035, 0.4023], ["C", "2i", 0.3457, 0.7064, 0.7261], ["C", "2i", 0.3602, 0.2792, 0.9983], ["C", "2i", 0.4013, 0.1064, 0.313], ["C", "2i", 0.3966, 0.1574, 0.7035], ["C", "2i", 0.4365, 0.903, 0.2517], ["C", "2i", 0.4577, 0.2804, 0.702], ["H", "2i", -0.0286, 0.6658, 0.1754], ["H", "2i", 0.0199, 0.0618, 0.1126], ["H", "2i", 0.0564, 0.5652, 0.8681], ["H", "2i", 0.0817, 0.655, 0.4762], ["H", "2i", 0.08, 0.883, 0.1687], ["H", "2i", 0.198, 0.8163, 0.4704], ["H", "2i", 0.2196, 0.107, 0.6703], ["H", "2i", 0.2416, 0.3679, 0.3607], ["H", "2i", 0.296, 0.4634, 0.016], ["H", "2i", 0.2684, 0.5593, 0.2576], ["H", "2i", 0.295, 0.8711, 0.8048], ["H", "2i", 0.3257, 0.3257, 0.6671], ["H", "2i", 0.3706, 0.0896, 0.9939], ["H", "2i", 0.439, 0.3568, 0.4743], ["H", "2i", 0.5159, 0.292, 0.9477], ["N", "2i", 0.2338, 0.7793, 0.8014], ["N", "2i", 0.4587, 0.2316, 0.3222], ["N", "2i", 0.4936, 0.9721, 0.7494], ["S", "2i", 0.1669, 0.067, 0.4012], ["S", "2i", 0.2693, 0.5555, 0.6848]], "relaxed_in": "r²SCAN+rVV10", "starting_structure": "a measured one from the Crystallography Open Database"}, "values": {"mean_charges_e": {"C": 0.13, "H": 0.1, "N": -1.31, "S": 0.11}, "charges_of_unlike_sites_e": {"C1": -0.02, "C2": 0.38, "C3": 0.02, "C4": -0.04, "C5": -0.26, "C6": -0.04, "C7": -0.05, "C8": -0.03, "C9": -0.04, "C10": -0.04, "C11": 0.35, "C12": 0.68, "C13": -0.03, "C14": 1.11, "C15": -0.04, "C16": 0.35, "C17": -0.04, "H1": 0.06, "H2": 0.04, "H3": 0.09, "H4": 0.08, "H5": 0.05, "H6": 0.07, "H7": 0.07, "H8": 0.1, "H9": 0.05, "H10": 0.07, "H11": 0.51, "H12": 0.06, "H13": 0.04, "H14": 0.09, "H15": 0.07, "N1": -1.36, "N2": -1.24, "N3": -1.35, "S1": 0.19, "S2": 0.04}, "mean_basin_volumes_Å3": {"C": 10.3, "H": 6.3, "N": 13.0, "S": 28.4}}, "ground_state": {"method": "r²SCAN+rVV10", "program": "our DFT code", "energy_above_hull_meV_per_atom": 219, "magnetic_order": "none"}, "run_times": {"this_property": ["Our DFT code, r²SCAN+rVV10 single point with Bader charges (74 atoms, 60 k-points): 58 s on 16 vCPUs (Intel Xeon)."]}}